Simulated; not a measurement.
{"formula": "Cs4I3Br", "space_group": "Cmmm", "property": "band gap", "method": {"name": "HSE06, without phonons or spin–orbit coupling, but for the values that name the coupling", "program": "dft"}, "notes": ["The change that spin–orbit coupling makes to the gap is from HSE06 made self-consistent with it."], "structure": {"cell": {"a": 10.701, "b": 15.131, "c": 5.349}, "sites": [["Cs", "4g", 0.2382, 0, 0], ["Cs", "4j", 0, 0.2437, 0.5], ["I", "2c", 0.5, 0, 0.5], ["I", "4e", 0.25, 0.25, 0], ["Br", "2d", 0, 0, 0.5]], "relaxed_in": "r²SCAN+rVV10", "starting_structure": "a calculated one from the Alexandria database"}, "values": {"band_gap_eV": 4.96, "gap_type": "direct", "valence_top_at": "Γ", "conduction_bottom_at": "Γ", "least_direct_gap_eV": 4.96, "band_gap_with_spin_orbit_eV": 4.66, "least_direct_gap_with_spin_orbit_eV": 4.66}, "ground_state": {"method": "r²SCAN+rVV10", "program": "dft", "energy_above_hull_meV_per_atom": 47, "band_gap_eV": 4.41, "band_gap_with_spin_orbit_eV": 4.13, "magnetic_order": "none"}, "notes_on_the_results": {"on_the_method": {"known_error": "In our tests on ten ionic halides to which it gave 4 to 6 eV, HSE06 was 1.1 to 2.6 eV narrower than the measured band gap."}}, "run_times": {"this_property": ["HSE06 single point with band energies (8 atoms, 12 k-points, bands at 3 k-points): 8 s on 16 vCPUs (AMD EPYC).", "HSE06 single point (8 atoms, 12 k-points): 6 s on 16 vCPUs (AMD EPYC).", "HSE06+SOC single point (8 atoms, 12 k-points): 24 s on 16 vCPUs (AMD EPYC).", "Together these used 10 vCPU-minutes."]}}